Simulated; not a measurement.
{"formula": "Sr3Cr2TiO9", "space_group": "C2", "property": "band gap and magnetic moments under pressure", "method": {"name": "r²SCAN+U (U = 1 eV on Cr and 1.4 eV on Ti), from cells of slightly less and more volume with the shape and atoms relaxed, at 0 K", "program": "dft", "known_error": "In our tests of r²SCAN on nine mostly stiff crystals without moments, the gap's dE/d ln V was on average 1.0 eV from the measured one and its dE/dP 7 meV per GPa, though a soft crystal's error per GPa can be many times that, and those tests say nothing of a magnet's slopes."}, "notes": ["The remaining notes are on the crystal's structure and ground state.", "The crystal's structure is within 0.1 Å of space group C2/m.", "r²SCAN+U can choose the wrong magnetic order, or give one to a crystal that really has none.", "With a U, an order of the d orbitals can distort a crystal far more than it really does."], "caution": "Some of these results are doubtful; see the notes after them.", "values": {"gap_slope_with_pressure_meV_per_GPa": 0.0, "gap_slope_with_log_volume_eV": -0.01, "least_direct_gap_slope_with_log_volume_eV": -0.07, "log_moment_slope_with_log_volume": 0.52, "hydrostatic_bulk_modulus_GPa": 186}, "structure": {"cell": {"a": 9.383, "b": 5.472, "c": 6.668, "beta": 90.81}, "sites": [["Sr", "2a", 0, 0, 0], ["Sr", "4c", 0.1675, 0.4999, 0.6682], ["Cr", "4c", 0.1659, 0.4982, 0.1635], ["Ti", "2b", 0, 0.0029, 0.5], ["O", "2a", 0, 0.5048, 0], ["O", "4c", 0.0819, 0.2468, 0.3309], ["O", "4c", 0.0834, 0.7431, 0.3303], ["O", "4c", 0.1717, 0.9982, 0.6692], ["O", "4c", 0.248, 0.2582, 0.0018]], "relaxed_in": "r²SCAN+U (U = 1 eV on Cr and 1.4 eV on Ti)", "starting_structure": "a calculated one from the Alexandria database"}, "ground_state": {"method": "r²SCAN+U", "program": "dft", "energy_above_hull_meV_per_atom": 17, "band_gap_eV": 0.71, "magnetic_order": "antiferromagnetic"}, "notes_on_the_results": {"notes": ["With 2% less and more volume (steps of 0.02 in ln V), and the shape and atoms relaxed, in the same magnetic order, the pressure changes by +3.90 and −3.55 GPa, which is a bulk modulus of 186 GPa. Each 1% of volume changes a by 0.33%, b by 0.34% and c by 0.33%, and the angles too.", "The r²SCAN+U gap changes by −1 meV when squeezed and by −1 meV when stretched, so dE/d ln V is −0.01 eV and dE/dP is 0.0 meV per GPa. The two sides differ, so that slope is rough.", "The least direct gap changes by +1 meV when squeezed and by −2 meV when stretched, so its dE/d ln V is −0.07 eV and its dE/dP is 0.4 meV per GPa.", "The integral of the spin density's size, which is 0.30 μB per atom, changes by −1.02% when squeezed and by +1.06% when stretched, so d ln m/d ln V is 0.52.", "A slope of under 1 eV in the volume is within the method's error, so even its sign is unsure.", "The remaining notes are on the crystal's structure and ground state.", "The crystal's relaxation began in space group P-3m1 with 15 atoms in the primitive cell, and didn't keep that symmetry.", "In our tests on oxides of tetravalent or pentavalent Cr, so narrow a gap in r²SCAN with a U was typically a quarter of HSE06's. So it may be several times too narrow, though the only one that we could set against measurement was too wide."]}, "run_times": {"this_property": ["r²SCAN+U relaxation in a fixed cell, 7 runs (30 atoms, 135 k-points, spin-polarised): from 64 s (1 step) to 3.9 min (6 steps) on 16 vCPUs (AMD EPYC), summing to 20 min.", "r²SCAN+U single point with band energies, 3 runs (30 atoms, 135 k-points, spin-polarised): from 74 s (bands at 43 k-points) to 89 s (bands at 53 k-points) on 16 vCPUs (AMD EPYC), summing to 4.0 min.", "Together these used 6.4 vCPU-hours."]}}